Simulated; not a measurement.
{"formula": "SrPd3As2", "space_group": "C2/m", "property": "relaxed structure and formation energy", "method": {"name": "r²SCAN", "program": "dft", "known_error": "On compounds other than oxides and halides in our tests, it missed measured formation enthalpies by 0.06 eV per atom and volumes by 1.6% on average. Its competing phases and elements may have used any of our builds. Put on one zero, their energies agreed within 0.13 meV per atom in nine of ten, but about one magnetic run in fifty ended in another state."}, "notes": ["A learned potential took the relaxation's first steps, and DFT finished it. No distortion of lower symmetry was looked for, except any that an order of spins or orbitals brings, so the crystal may be unstable against one.", "The hull is built from a list of measured and predicted phases of these elements, in the same method. Most of those were relaxed by a learned potential and then loosely by DFT, which in a few left the potential's cell as it was.", "In our tests the cohesive energies of 22 transition metals missed by 0.4 eV per atom on average, and a compound carries its elements' errors in proportion.", "The states at the Fermi level are averaged over about 0.1 eV.", "A label such as Sr1 counts that element's sites, in the structure's order.", "The formation energy is relative to fcc Sr (ferromagnetic in r²SCAN, unlike the real metal; the moments lower that metal by about 8 meV per Sr atom), fcc Pd (ferromagnetic in r²SCAN, unlike the real metal; the moments lower that metal by about 10 meV per Pd atom) and black As (not its usual form).", "Our list of phases has no other structure of this formula, so none was compared."], "structure": {"cell": {"a": 17.054, "b": 4.116, "c": 10.192, "beta": 108.65}, "sites": [["Sr", "2a", 0, 0, 0], ["Sr", "4i", 0.1516, 0, 0.6965], ["Pd", "2d", 0, 0.5, 0.5], ["Pd", "4i", 0.0504, 0, 0.3259], ["Pd", "4i", 0.2244, 0, 0.3931], ["Pd", "4i", 0.3189, 0, 0.0342], ["Pd", "4i", 0.3664, 0, 0.7941], ["As", "4i", 0.2016, 0, 0.132], ["As", "4i", 0.3654, 0, 0.551], ["As", "4i", 0.4639, 0, 0.2253]], "relaxed_in": "r²SCAN", "before_relaxation": {"source": "a calculated one from the Alexandria database", "space_group": "C2/m", "cell": {"a": 17.145, "b": 4.156, "c": 10.279, "beta": 108.74}, "sites": [["Sr", "2a", 0, 0, 0], ["Sr", "4i", 0.1519, 0, 0.6956], ["Pd", "2d", 0, 0.5, 0.5], ["Pd", "4i", 0.0491, 0, 0.3266], ["Pd", "4i", 0.2235, 0, 0.3926], ["Pd", "4i", 0.3191, 0, 0.0343], ["Pd", "4i", 0.3682, 0, 0.7954], ["As", "4i", 0.2011, 0, 0.1314], ["As", "4i", 0.3651, 0, 0.5516], ["As", "4i", 0.4637, 0, 0.2245]]}}, "values": {"formation_energy_eV_per_atom": -0.784, "energy_above_hull_meV_per_atom": 0, "cohesive_energy_eV_per_atom": 4.09, "band_gap_eV": 0.0, "states_at_fermi_level_per_eV_per_atom": 0.44, "unenhanced_sommerfeld_coefficient_mJ_per_K2_per_mol_of_atoms": 1.03, "density_g_per_cm3": 8.18, "volume_Å3_per_atom": 18.83, "magnetic_order": "none", "dimensions_of_bonding": 3, "is_polar": false, "nearest_neighbours_Å": {"Pd–As": 2.43, "Sr–As": 3.12, "Sr–Pd": 3.15}, "neighbours": {"Sr1": "6 Pd (2 at 3.15 and 4 at 3.28 Å) and 6 As (2 at 3.27 and 4 at 3.29 Å) [SrAs₆ octahedron, angles 78 to 102°]", "Sr2": "6 As (2 at 3.12, 2 at 3.20 and 2 at 3.28 Å) and 8 Pd at 3.28 to 3.47 Å [SrAs₆ trigonal prism]", "Pd1": "4 As (2 at 2.51 and 2 at 2.67 Å) and 4 Pd at 3.02 Å", "Pd2": "4 As (2 at 2.55 and 2 at 2.59 Å), 5 Pd (1 at 2.82, 2 at 2.98 and 2 at 3.02 Å) and 1 Sr at 3.15 Å", "Pd3": "4 As (1 at 2.43, 1 at 2.56 and 2 at 2.73 Å) and 5 Pd (1 at 2.82, 2 at 2.90 and 2 at 2.92 Å) [PdAs₄ tetrahedron, uneven bonds, angles 98 to 119°]", "Pd4": "4 As (1 at 2.50, 1 at 2.61 and 2 at 2.62 Å) and 3 Pd (1 at 2.81 and 2 at 3.03 Å) [PdAs₄ tetrahedron, angles 104 to 113°]", "Pd5": "4 As (1 at 2.47, 2 at 2.59 and 1 at 2.96 Å), 5 Pd (1 at 2.81, 2 at 2.90 and 2 at 2.98 Å) and 2 Sr at 3.28 Å", "As1": "6 Pd at 2.50 to 2.62 Å and 3 Sr (1 at 3.27 and 2 at 3.28 Å)", "As2": "7 Pd at 2.43 to 2.73 Å and 2 Sr at 3.20 Å", "As3": "5 Pd at 2.55 to 2.96 Å and 4 Sr (2 at 3.12 and 2 at 3.29 Å)"}, "lowest_mixture_of_other_formulas": [{"formula": "Sr2Pd4As3", "space_group": "I-4m2", "share_of_atoms": 0.562, "formation_energy_eV_per_atom": -0.89, "structure_is_from": "our own calculations"}, {"formula": "Sr2Pd12As7", "space_group": "P-3", "share_of_atoms": 0.438, "formation_energy_eV_per_atom": -0.612, "structure_is_from": "Alexandria"}], "energy_above_that_mixture_meV_per_atom": -16}, "notes_on_the_results": {"notes": ["Through its 6 As, Sr1 shares edges with 4 Sr and 10 Pd, and corners with 8 Sr (Sr–As–Sr 138 to 150°) and 12 Pd. Through its 6 As, Sr2 shares faces with 2 Sr, edges with 1 Sr and 11 Pd, and corners with 4 Sr (Sr–As–Sr 138 to 150°) and 14 Pd. Through its 4 As, each Pd shares edges with 3 to 5 Sr and 3 to 7 Pd, and corners with 3 to 6 Sr and 6 to 13 Pd (Pd–As–Pd 98 to 146°).", "The relaxed crystal is itself among the listed phases, one from Alexandria.", "No lower state came from starting with parallel spins."]}, "run_times": {"relaxation_and_ground_state": ["The learned potential PET-MAD, first guess at the structure, which DFT may not use (18 atoms): 16 s on 4 vCPUs (AMD EPYC).", "r²SCAN single point (18 atoms, 36 k-points, spin-polarised): 57 s on 4 vCPUs (Intel Xeon).", "r²SCAN single point, 4 runs (18 atoms): from 12 s (108 k-points, light settings) to 27 s (108 k-points, spin-polarised, light settings) on 16 vCPUs, summing to 75 s.", "r²SCAN relaxation (18 atoms, 120 k-points, 6 steps): 36 s on 16 vCPUs (Intel Xeon).", "r²SCAN single point with band energies (18 atoms, 144 k-points, bands at 225 k-points): 30 s on 16 vCPUs (AMD EPYC).", "Together these used 42 vCPU-minutes."]}}